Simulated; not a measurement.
{"formula": "SrTe2", "space_group": "C2/c", "property": "spin–orbit splittings at the band edges", "method": {"name": "r²SCAN with spin–orbit coupling", "program": "dft", "known_error": "In our tests on 11 semiconductors with no atom heavier than tellurium, r²SCAN's split-off energies were typically 5% under the measured ones (in Carrier and Wei, arXiv:cond-mat/0403409), while its gaps are usually too narrow, and its spin splittings have had only one test against measurement (Sakano et al., arXiv:1205.3005)."}, "notes": ["The bands, and so the gap, were made self-consistent with spin–orbit coupling, with no atom moved.", "The crystal has an inversion, which with time reversal keeps every level twofold, so no band's spins are split.", "Coordinates of k are in the reciprocal axes of the conventional cell."], "caution": "The crystal's structure or ground state is in some doubt; see the notes after the results.", "structure": {"cell": {"a": 10.645, "b": 5.048, "c": 9.341, "beta": 120.32}, "sites": [["Sr", "4e", 0, 0.1171, 0.25], ["Te", "8f", 0.1528, 0.387, 0.0374]], "relaxed_in": "r²SCAN+rVV10", "starting_structure": "a guess, made by putting other elements into a known structure and scaling its cell"}, "values": {"r²SCAN_gap_without_the_coupling_eV": 0.35, "r²SCAN_gap_with_the_coupling_eV": 0.31, "valence_top_at": "Γ", "conduction_bottom_at": "zone-boundary point k = (0.5, 0.5, −0.5)", "valence_spin_splitting_meV": 0, "valence_spin_splitting_coefficient_α_eV_Å": 0, "conduction_spin_splitting_meV": 0, "conduction_spin_splitting_coefficient_α_eV_Å": 0}, "ground_state": {"method": "r²SCAN+rVV10", "program": "dft", "energy_above_hull_meV_per_atom": 69, "magnetic_order": "none"}, "notes_on_the_results": {"notes": ["Without the coupling, neither edge is a threefold level that lies clear of the other bands, so no split-off energy is given.", "The remaining notes are on the crystal's structure and ground state.", "Another structure of this formula, one built by analogy with a form of BaTe₂, in space group I4/mcm, lies 57 meV per atom below the crystal.", "In r²SCAN+rVV10, a gap as narrow as this crystal's is often half the real one, or less."]}, "run_times": {"this_property": ["r²SCAN single point, 2 runs (6 atoms): 4 s (48 k-points) and 6 s (192 k-points) on 4 vCPUs (AMD EPYC).", "r²SCAN single point with band energies (6 atoms, 108 k-points, bands at 183 k-points): 7 s on 16 vCPUs (AMD EPYC).", "r²SCAN single point with band energies (6 atoms, 108 k-points, bands at 42 k-points): 25 s on 4 vCPUs (Intel Xeon).", "r²SCAN+SOC single point with band energies (6 atoms, 72 k-points, with a search for the band edges over many further k-points): 12 s on 16 vCPUs (AMD EPYC).", "Together these used 7.4 vCPU-minutes."]}}